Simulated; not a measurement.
{"formula": "Y3IrAl3GeSi", "space_group": "P-6", "property": "optical response and colour of a metal", "method": {"name": "r²SCAN", "program": "dft", "known_error": "In our tests on 21 metals, its reflectance near 633 nm missed the measured one by 4 percentage points in the median, but by 19 to 28 in copper, TiN and AuAl₂, and in an earlier test by 38 in VN."}, "notes": ["The spectrum is that of independent particles, without local fields or spin–orbit coupling. The free electrons' damping isn't calculated, but taken as 0.1 eV. The transitions between bands are smeared by 0.1 eV, and their lifetimes, which would smooth peaks and dips, are left out.", "A reflectance is a flat surface's at normal incidence, and the colour is that of its mirror reflection in daylight. They and ε are means over polarisations. The film is free-standing and has that mean ε, and the sunlight is AM1.5G. The sphere is far smaller than the wavelength, and a value for a range is a mean over photon energy.", "The lowest plasmon is taken as the first energy at which ε₁ rises through zero with an ε₂ under 2, or under 5 if that zero is sharp. The strongest peak of energy loss can lie far higher. Over 8 eV ε₁ often grazes zero, so the plasmon can be many eV wide, and another zero could have counted. Its energy hasn't been tested against measurement."], "values": {"unscreened_plasma_energy_of_free_electrons_eV": 2.83, "least_unscreened_plasma_energy_over_polarisations_eV": 2.62, "polarisation_of_plasmon_and_onset": "along c", "lowest_plasmon_eV": 15.56, "interband_onset_eV": null, "reflectance_percent": {"450 nm": 51, "550 nm": 49, "633 nm": 49, "650 nm": 49}, "permittivity_at_633_nm": {"ε1": 12, "ε2": 20}, "interband_ε2": {"0.5 eV": 16, "0.75 eV": 5.6, "1 eV": 7.2, "1.25 eV": 14, "1.5 eV": 18, "2 eV": 19, "3 eV": 18, "5 eV": 8.9}, "colour_CIELAB": {"L*": 75, "a*": 1, "b*": -1, "C*": 2}, "sunlight_absorbed_by_an_opaque_piece_percent": 53, "daylight_through_a_10_nm_film_percent": 22, "width_of_hyperbolic_range_eV": 0.0, "absorption_of_a_small_sphere_in_water_um2_per_um3": {"400 to 700 nm": 9.5, "700 to 1350 nm": 3.0}, "mean_interband_ε2_from_800_to_2500_nm": 11}, "structure": {"cell": {"a": 6.93, "c": 4.221}, "sites": [["Y", "3j", 0.416, 0.0013, 0], ["Ir", "1a", 0, 0, 0], ["Al", "3k", 0.2307, 0.2267, 0.5], ["Ge", "1d", "1/3", "2/3", 0.5], ["Si", "1f", "2/3", "1/3", 0.5]], "relaxed_in": "r²SCAN", "starting_structure": "a calculated one from the Open Quantum Materials Database"}, "ground_state": {"method": "r²SCAN", "program": "dft", "energy_above_hull_meV_per_atom": 0, "magnetic_order": "none"}, "notes_on_the_results": {"notes": ["The free electrons' plasma energy is 2.83 eV (2.6 across c and 3.2 along c). The plasmon is given for light polarised along c, where the crystal conducts best. That polarisation's ε₁ first rises through zero at 0.69 eV, but with an ε₂ of 6.3 that is too damped to count as a plasmon. The lowest zero that is sharp, or has little loss, is the plasmon at 15.56 eV.", "Up to 8 eV, the mean ε₂ of the transitions between bands has local peaks of 23 at 2.8 eV and 20 at 3.6 eV. For light polarised along c, the ε₂ of the transitions between bands is already over 1 at 0.3 eV, the lowest energy that is looked at, so no onset is given. A clear window, in which it stays under 1 just above the plasmon, is looked for only where the plasmon lies under 5 eV.", "At 633 nm, depending on the polarisation, it reflects 47% across c and 53% along c, a contrast of 6 points.", "Between 0.5 and 5 eV, a small sphere of it in water absorbs with its most prominent peak at 0.66 eV, where its cross-section for each volume is 7.0 μm² per μm³ and ε is −1.9 + 6.7i for the polarisation that absorbs most. By 5 eV that cross-section has risen further, to 61. The sphere's plasmon needs ε₁ near −3.5 and a small ε₂.", "From 2.94 eV to 3.18 eV, ε₁ is negative for one polarisation and positive for another. But to count as hyperbolic it has to be larger in size than ε₂ in both, and no such range is 0.05 eV wide. Within that stretch it comes nearest at 3.08 eV, where ε is −0.68 + 19i across c and 9.9 + 13i along c."]}, "run_times": {"this_property": ["r²SCAN single point with independent-particle optics (9 atoms, 490 k-points, 71 empty bands): 27 min on 4 vCPUs (AMD EPYC)."]}}